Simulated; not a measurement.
{"series": "Loss of an alkene from X in BMe2X, in the gas", "what_changes": "the ligand X", "about": "These values are gathered from the members' own records, and the series may have further members that aren't given here. A pair of members is compared in the methods that have both. The methods disagree on it if two put it in opposite orders, each by more than any stated margin, and it's otherwise too close to tell if one is within that margin. Signs are counted likewise. A percentage is null where the mean size is within the margin. Agreement between methods doesn't show that they're right.", "quantities": [{"quantity": "the reaction's enthalpy at 298 K, in kJ/mol", "methods_and_checks": ["Single points, in Gaussian bases, on PBE0-D3(BJ) structures, with shared vibrational and spin–orbit terms. CCSD(T) is in a triple-zeta basis, with MP2's correction to quadruple zeta. A member may never have been made. The check that follows covers only the members that are marked as within it. On 16 measured enthalpies of reductive elimination (of H2, CH4, SiH4 or a halogen, mostly from groups 13 and 14), ωB97M-V is off by a mean of 11 kJ/mol (3.7%), and passes the marks that were set beforehand."], "members": [{"member": "BMe2(NHEt) (X = NHEt, ethylamido)", "ωB97M-V": 69.5, "PBE0-D3(BJ)": 83.6, "r²SCAN-D4": 74.0, "ωB97M(2)": 71.5, "CCSD(T)": 66.6}, {"member": "BMe2(NHiPr) (X = NHiPr, isopropylamido)", "ωB97M-V": 69.5, "PBE0-D3(BJ)": 79.3, "r²SCAN-D4": 71.0, "ωB97M(2)": 72.2, "CCSD(T)": 68.5}, {"member": "BMe2(NHtBu) (X = NHtBu, tert-butylamido)", "ωB97M-V": 56.4, "PBE0-D3(BJ)": 61.3, "r²SCAN-D4": 54.0, "ωB97M(2)": 59.2, "CCSD(T)": 57.1}, {"member": "BMe2(NEtMe) (X = NEtMe, ethylmethylamido)", "ωB97M-V": 73.4, "PBE0-D3(BJ)": 85.6, "r²SCAN-D4": 77.0, "ωB97M(2)": 76.3, "CCSD(T)": 71.8}, {"member": "BMe2(NEt2) (X = NEt2, diethylamido)", "ωB97M-V": 73.2, "PBE0-D3(BJ)": 84.3, "r²SCAN-D4": 75.8, "ωB97M(2)": 75.7, "CCSD(T)": 71.5}, {"member": "BMe2(NiPr2) (X = NiPr2, diisopropylamido)", "ωB97M-V": 49.8, "PBE0-D3(BJ)": 56.0, "r²SCAN-D4": 47.4, "ωB97M(2)": 52.0, "CCSD(T)": 50.0}, {"member": "BMe2(OEt) (X = OEt, ethoxo)", "ωB97M-V": 58.6, "PBE0-D3(BJ)": 69.7, "r²SCAN-D4": 64.3, "ωB97M(2)": 60.0, "CCSD(T)": 53.9}, {"member": "BMe2(OiPr) (X = OiPr, isopropoxo)", "ωB97M-V": 62.9, "PBE0-D3(BJ)": 69.7, "r²SCAN-D4": 65.8, "ωB97M(2)": 64.8, "CCSD(T)": 60.1}, {"member": "BMe2(OtBu) (X = OtBu, tert-butoxo)", "ωB97M-V": 51.0, "PBE0-D3(BJ)": 53.2, "r²SCAN-D4": 50.9, "ωB97M(2)": 52.3, "CCSD(T)": 49.1}, {"member": "BMe2(StBu) (X = StBu, tert-butanethiolato)", "ωB97M-V": 67.9, "PBE0-D3(BJ)": 76.0, "r²SCAN-D4": 68.6, "ωB97M(2)": 71.7, "CCSD(T)": 69.2}], "agreement": {"margin": 4.0, "all methods": {"on_each_member's_sign": {"agree": 10, "disagree": 0}, "on_each_pair's_order": {"agree": 28, "disagree": 0, "too_close_to_tell": 17}}, "PBE0-D3(BJ) against ωB97M-V": {"on_each_member's_sign": {"agree": 10, "disagree": 0}, "on_each_pair's_order": {"agree": 34, "disagree": 0, "too_close_to_tell": 11}, "mean_difference": 8.65, "mean_absolute_difference_as_percent_of_the_mean_size": 13.7, "mean_absolute_difference_in_changes_between_members_as_percent_of_their_mean_size": 41.9}, "r²SCAN-D4 against ωB97M-V": {"on_each_member's_sign": {"agree": 10, "disagree": 0}, "on_each_pair's_order": {"agree": 32, "disagree": 0, "too_close_to_tell": 13}, "mean_difference": 1.66, "mean_absolute_difference_as_percent_of_the_mean_size": 4.2, "mean_absolute_difference_in_changes_between_members_as_percent_of_their_mean_size": 31.3}, "ωB97M(2) against ωB97M-V": {"on_each_member's_sign": {"agree": 10, "disagree": 0}, "on_each_pair's_order": {"agree": 34, "disagree": 0, "too_close_to_tell": 11}, "mean_difference": 2.35, "mean_absolute_difference_as_percent_of_the_mean_size": 3.7, "mean_absolute_difference_in_changes_between_members_as_percent_of_their_mean_size": 8.5}, "CCSD(T) against ωB97M-V": {"on_each_member's_sign": {"agree": 10, "disagree": 0}, "on_each_pair's_order": {"agree": 31, "disagree": 0, "too_close_to_tell": 14}, "mean_difference": -1.44, "mean_absolute_difference_as_percent_of_the_mean_size": 3.0, "mean_absolute_difference_in_changes_between_members_as_percent_of_their_mean_size": 20.6}}}, {"quantity": "the saddle point's enthalpy over the separate reactants at 298 K, in kJ/mol", "methods_and_checks": ["Single points, in Gaussian bases, on PBE0-D3(BJ) structures, with shared vibrational and spin–orbit terms. CCSD(T) is in a triple-zeta basis, with MP2's correction to quadruple zeta. A member may never have been made. The check that follows covers only the members that are marked as within it. A check on 9 measured activation energies (of β-hydride elimination from alkyls of B, Al and Ga, and of the decay of SiH4, Si2H6 and GeH4) missed its marks, as only 5 gave a saddle in PBE0. With ωB97M-V added for such saddles, 9 of the same cases give one, and ωB97M-V is off by a mean of 10 kJ/mol (6.3%), and most on Si2H6, whose saddle lies under its products. Its changes between like molecules are 83% off, and too few are clear for a verdict."], "members": [{"member": "BMe2(NHEt) (X = NHEt, ethylamido)", "ωB97M-V": 349.8, "PBE0-D3(BJ)": 347.2, "r²SCAN-D4": 340.8, "ωB97M(2)": 355.9, "CCSD(T)": 355.6}, {"member": "BMe2(NHiPr) (X = NHiPr, isopropylamido)", "ωB97M-V": 349.2, "PBE0-D3(BJ)": 341.1, "r²SCAN-D4": 325.3, "ωB97M(2)": 354.8, "CCSD(T)": 354.8}, {"member": "BMe2(NHtBu) (X = NHtBu, tert-butylamido)", "ωB97M-V": 334.1, "PBE0-D3(BJ)": 323.4, "r²SCAN-D4": 305.2, "ωB97M(2)": 339.6, "CCSD(T)": 341.5}, {"member": "BMe2(NEtMe) (X = NEtMe, ethylmethylamido)", "ωB97M-V": 338.4, "PBE0-D3(BJ)": 336.7, "r²SCAN-D4": 328.7, "ωB97M(2)": 343.5, "CCSD(T)": 343.6}, {"member": "BMe2(NEt2) (X = NEt2, diethylamido)", "ωB97M-V": 341.8, "PBE0-D3(BJ)": 338.9, "r²SCAN-D4": 330.4, "ωB97M(2)": 347.1, "CCSD(T)": 347.1}, {"member": "BMe2(NiPr2) (X = NiPr2, diisopropylamido)", "ωB97M-V": 336.9, "PBE0-D3(BJ)": 326.6, "r²SCAN-D4": 307.7, "ωB97M(2)": 340.7, "CCSD(T)": 341.0}, {"member": "BMe2(OEt) (X = OEt, ethoxo)", "ωB97M-V": 267.9, "PBE0-D3(BJ)": 262.3, "r²SCAN-D4": 244.9, "ωB97M(2)": 269.8, "CCSD(T)": 271.1}, {"member": "BMe2(OiPr) (X = OiPr, isopropoxo)", "ωB97M-V": 256.8, "PBE0-D3(BJ)": 248.3, "r²SCAN-D4": 230.2, "ωB97M(2)": 259.1, "CCSD(T)": 261.7}, {"member": "BMe2(OtBu) (X = OtBu, tert-butoxo)", "ωB97M-V": 230.3, "PBE0-D3(BJ)": 219.4, "r²SCAN-D4": 200.6, "ωB97M(2)": 232.5, "CCSD(T)": 237.1}, {"member": "BMe2(StBu) (X = StBu, tert-butanethiolato)", "ωB97M-V": 248.4, "PBE0-D3(BJ)": 226.4, "r²SCAN-D4": 204.1, "ωB97M(2)": 252.8, "CCSD(T)": 246.7}], "agreement": {"margin": 4.0, "all methods": {"on_each_member's_sign": {"agree": 10, "disagree": 0}, "on_each_pair's_order": {"agree": 37, "disagree": 1, "too_close_to_tell": 7}}, "PBE0-D3(BJ) against ωB97M-V": {"on_each_member's_sign": {"agree": 10, "disagree": 0}, "on_each_pair's_order": {"agree": 40, "disagree": 0, "too_close_to_tell": 5}, "mean_difference": -8.33, "mean_absolute_difference_as_percent_of_the_mean_size": 2.7, "mean_absolute_difference_in_changes_between_members_as_percent_of_their_mean_size": 12.2}, "r²SCAN-D4 against ωB97M-V": {"on_each_member's_sign": {"agree": 10, "disagree": 0}, "on_each_pair's_order": {"agree": 38, "disagree": 1, "too_close_to_tell": 6}, "mean_difference": -23.6, "mean_absolute_difference_as_percent_of_the_mean_size": 7.7, "mean_absolute_difference_in_changes_between_members_as_percent_of_their_mean_size": 23.4}, "ωB97M(2) against ωB97M-V": {"on_each_member's_sign": {"agree": 10, "disagree": 0}, "on_each_pair's_order": {"agree": 40, "disagree": 0, "too_close_to_tell": 5}, "mean_difference": 4.22, "mean_absolute_difference_as_percent_of_the_mean_size": 1.4, "mean_absolute_difference_in_changes_between_members_as_percent_of_their_mean_size": 3.4}, "CCSD(T) against ωB97M-V": {"on_each_member's_sign": {"agree": 10, "disagree": 0}, "on_each_pair's_order": {"agree": 40, "disagree": 0, "too_close_to_tell": 5}, "mean_difference": 4.66, "mean_absolute_difference_as_percent_of_the_mean_size": 1.6, "mean_absolute_difference_in_changes_between_members_as_percent_of_their_mean_size": 4.9}}}]}